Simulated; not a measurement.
{"formula": "La2ScSbO7", "space_group": "Imma", "property": "dielectric response", "method": {"name": "r²SCAN perturbation theory, at 0 K", "program": "dft", "known_error": "In our tests against measurements, in r²SCAN, electronic permittivities under 5, in transition metals' compounds, were typically 10% off (4 crystals), and static ones under 20 were 4% off (85, mostly measured at room temperature)."}, "notes": ["The indices and the reflectance, at normal incidence, hold well below the gap and above the vibrations, and the polarisability is by Clausius and Mossotti's relation. A single permittivity is a mean over directions, and the single index and the reflectance follow from the mean electronic permittivity. The principal indices are listed lowest first, and the birefringence is their spread.", "Tensors have x along a and y in the plane of a and b, and a Born tensor is that of the atom at its site's listed position, with a row for each direction of the field. An element's sites are numbered in the structure's order.", "The listed frequencies are harmonic, at Γ and transverse, with each degenerate set given once. Stability away from Γ wasn't calculated.", "The values leave out spin–orbit coupling.", "The remaining notes are on the crystal's structure and ground state.", "The gap in r²SCAN is typically 20 to 30% too narrow, by our tests."], "caution": "Some of these results are doubtful; see the notes after them.", "values": {"static_permittivity": 19.8, "electronic_permittivity": 4.22, "ionic_permittivity": 15.6, "refractive_index": 2.05, "principal_refractive_indices": [2.049, 2.051, 2.063], "birefringence": 0.014, "reflectance_below_the_gap": 0.119, "electronic_polarisability_Å3_per_formula_unit": 18.8, "static_permittivity_tensor": [[19.2, 0, 0], [0, 20.3, 0], [0, 0, 20.0]], "electronic_permittivity_tensor": [[4.26, 0, 0], [0, 4.2, 0], [0, 0, 4.21]], "born_charges_e": [{"site": "La1", "mean": 4.09, "tensor": [[3.79, 0, 0], [0, 4.48, 0.11], [0, 0.12, 4.0]]}, {"site": "La2", "mean": 4.13, "tensor": [[4.33, 0, 0.38], [0, 3.85, 0], [0.36, 0, 4.22]]}, {"site": "Sc", "mean": 4.01, "tensor": [[3.93, 0, -0.37], [0, 4.08, 0], [-0.61, 0, 4.03]]}, {"site": "Sb", "mean": 4.92, "tensor": [[5.05, 0, 0], [0, 4.88, -0.59], [0, -0.21, 4.84]]}, {"site": "O1", "mean": -2.81, "tensor": [[-2.96, 0, 0], [0, -2.67, 0], [0, 0, -2.8]]}, {"site": "O2", "mean": -2.3, "tensor": [[-1.76, 0, 0], [0, -3.07, 0], [0, 0, -2.07]]}, {"site": "O3", "mean": -2.7, "tensor": [[-3.19, 0, 0], [0, -2.34, 0], [0, 0, -2.57]]}, {"site": "O4", "mean": -2.34, "tensor": [[-2.3, -0.09, -0.39], [-0.1, -2.3, -0.23], [-0.38, -0.26, -2.41]]}], "infrared_active_frequencies_cm-1": [55, 63, 95, 111, 114, 117, 138, 144, 146, 164, 184, 196, 223, 236, 239, 256, 276, 280, 290, 291, 312, 320, 345, 361, 362, 369, 383, 384, 413, 435, 447, 580, 590, 609, 671], "permittivity_that_each_adds": [0.35, 0.04, 0.57, 0.88, 0.88, 0.72, 0.89, 0.68, 0.63, 0.01, 0.36, 0.0, 0.86, 1.02, 0.98, 0.16, 0.14, 0.09, 0.01, 0.1, 0.77, 1.86, 0.35, 0.78, 1.57, 0.26, 0.0, 0.0, 0.17, 0.0, 0.04, 0.2, 0.08, 0.14, 0.02], "other_optical_frequencies_cm-1": [64, 104, 165, 216, 221, 226, 248, 275, 293, 294, 315, 323, 327, 390, 391, 402, 405, 469, 482, 501, 524, 536, 541, 559, 636, 671, 706, 732], "highest_polar_longitudinal_frequency_cm-1": 696}, "structure": {"cell": {"a": 7.535, "b": 7.59, "c": 10.664}, "sites": [["La", "4a", 0, 0, 0], ["La", "4c", 0.25, 0.25, 0.25], ["Sc", "4d", 0.25, 0.25, 0.75], ["Sb", "4b", 0, 0, 0.5], ["O", "4e", 0, 0.25, 0.1277], ["O", "4e", 0, 0.25, 0.4323], ["O", "4e", 0, 0.25, 0.8407], ["O", "16j", 0.1926, 0.0371, 0.6239]], "relaxed_in": "r²SCAN", "starting_structure": "a guess, made by putting other elements into another crystal's structure, and relaxing or resizing it with learned potentials"}, "ground_state": {"method": "r²SCAN", "program": "dft", "energy_above_hull_meV_per_atom": 0, "magnetic_order": "none"}, "notes_on_the_results": {"notes": ["The k-mesh may be coarse for the vibrations. It wasn't refined further, since a small error in their forces would change the static permittivity by under 4%.", "Of the 15.6 that the ions add to the mean permittivity, 1.86 comes from the vibration at 320 cm⁻¹ (kinetic energy 84% O) and 1.57 from that at 362 cm⁻¹ (63% O and 23% Sb). The lowest vibration that adds 0.1 or more is at 55 cm⁻¹ (98% La), and adds 0.35. The polar vibrations' mean frequency, weighted by what each adds and taken over inverse squares, is 160 cm⁻¹.", "The lowest optical vibration's kinetic energy is 98% La, and the highest one's 100% O.", "The structure's symmetry forbids piezoelectricity."]}, "run_times": {"this_property": ["r²SCAN DFPT Γ-point phonons, permittivity and Born charges with their ground state (22 atoms, 3×3×3 k-mesh, further k-points of its own for the field's response): 1.8 min on 16 vCPUs (AMD EPYC)."]}}